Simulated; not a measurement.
{"formula": "CrNi9Ga2", "space_group": "P4/mmm", "property": "Bader charges", "method": {"name": "r²SCAN, with Bader's analysis of the density", "program": "our DFT code", "known_error": "In our tests on over 100 crystals, our DFT code's and VASP's mean charges of an element differed by 0.01 e in the median, and by about 0.3 e at most, in perchlorates, where our DFT code's match a calculation with all the electrons."}, "notes": ["Sites are numbered by element in the order of the structure's list, and are given only where an element's atoms differ by 0.05 e or more.", "A Bader charge is not an oxidation state: in a salt it's usually smaller, and in an alloy it also counts how the atoms share the space.", "Our own script averages the atoms' charges, and gives any maximum of the density on a bond between two like atoms of a non-metal or metalloid to those atoms.", "Electrons between the atoms, as in an electride, count as an atom's unless the density has a maximum there.", "The remaining notes are on the crystal's structure and ground state.", "r²SCAN puts the magnetic metals Cr, Fe and Co too low in energy beside many of their compounds, so one that has been made can seem unstable, most of all where that element is among its competing phases.", "r²SCAN can give a metal moments that are too large, or that the real one lacks, and can choose the wrong order."], "values": {"mean_charges_e": {"Cr": 0.87, "Ni": -0.2, "Ga": 0.45}, "charges_of_unlike_sites_e": {"Ni1": -0.26, "Ni2": -0.15, "Ni3": -0.15, "Ni4": -0.22}, "mean_basin_volumes_Å3": {"Cr": 9.5, "Ni": 11.1, "Ga": 10.9}}, "structure": {"cell": {"a": 3.534, "c": 10.55}, "sites": [["Cr", "1a", 0, 0, 0], ["Ni", "1c", 0.5, 0.5, 0], ["Ni", "2e", 0, 0.5, 0.5], ["Ni", "2h", 0.5, 0.5, 0.3326], ["Ni", "4i", 0, 0.5, 0.1642], ["Ga", "2g", 0, 0, 0.3339]], "relaxed_in": "r²SCAN", "starting_structure": "a calculated one, made by putting other elements into a structure from the Materials Project or the Crystallography Open Database and relaxing it with the learned potential PET-OMat"}, "ground_state": {"method": "r²SCAN", "program": "our DFT code", "energy_above_hull_meV_per_atom": 4, "magnetic_order": "ferrimagnetic"}, "run_times": {"this_property": ["Our DFT code, r²SCAN single point with Bader charges (24 atoms, 392 k-points, spin-polarised): 3.3 min on 16 vCPUs (AMD EPYC)."]}}